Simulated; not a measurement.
{"material": "amorphous Nb₃₆Ti₃₆Ta₂₈ oxide", "family": "optical oxide films and glasses", "design": {"base": "Ta", "second": "Nb", "second_percent": 36, "third": "Ti", "third_percent": 36, "fourth": null, "fourth_percent": 0}, "nominal_atomic_percent": {"Nb": 10.84, "O": 69.88, "Ta": 8.43, "Ti": 10.84}, "method": "One cell of this glass, which learned potentials quenched from the melt and DFT then relaxed. One cell's values scatter about the glass's. Springs kept the hot anions from pairing. So fast a quench leaves more disorder than a real glass has, and the composition may really crystallise or unmix. VASP then calculated the cells in r²SCAN+rVV10 at one k-point, without spin. A learned potential proposes how the ions follow a strain or a field, and directions in which it slides are pinned. That can leave one cell's modulus a fifth too high. The moduli are Voigt's averages, an upper bound. Neighbours are counted within 1.32 times the cation's usual distance to its three nearest anions, and their means are over the cations. The mean bond length averages each kind of bond's median. The formation energy is from the elements' crystals and molecules, with no correction. The electrons' responses are plain r²SCAN's. The spectrum is of independent electrons on a finer mesh, with the empty bands raised by HSE06's shift. Tauc's line is fitted where α is 30,000 to 200,000 per cm, and no gap is given where it ends well below the cells' lowest transitions. The index is at 633 nm, from ε∞ in a finite field, with that spectrum's dispersion.", "check_against_measurements": {"summary": "Against measurements on dense films and bulk glasses of oxides and oxynitrides, this method's mean error, and its root-mean-square error in a change, were: density 1% low and 5% (45 cases); Young's modulus 18% low and 21% (29 cases); index 1% high and 3% (34 cases); dielectric constant κ 3% low and 37% (76 cases); Tauc gap 13% low and 23% (31 cases, and 1 with no value). Over amorphous materials of all sorts, they were 1% high and 2% for 50 bond lengths, and 1% high and 13% for 53 coordination numbers. No formation energy or thermal conductivity was compared.", "properties": {"density": {"bar": "met", "least_change_taken_as_resolved": "12%"}, "Young's modulus": {"bar": "missed, with an error in a change of 21% (23% among films), against a bar of 11% and 64% for predicting no change", "least_change_taken_as_resolved": "26%"}, "refractive index": {"bar": "missed, with an error in a change of 4.1% among films, against a bar of 3.5% and 19% for predicting no change", "least_change_taken_as_resolved": "7%"}, "dielectric constant κ": {"bar": "missed, with an error in a change of 37% (45% among films), against a bar of 15% and 90% for predicting no change", "least_change_taken_as_resolved": "57%"}, "Tauc gap": {"bar": "missed, with an error in a change of 23%, against a bar of 9% and 39% for predicting no change", "least_change_taken_as_resolved": "26%"}, "mean bond length": {"bar": "missed, with an error in a change of 2.7% among films, against a bar of 2% and 22% for predicting no change", "least_change_taken_as_resolved": "4%"}, "mean coordination number": {"bar": "missed, with an error in a change of 13% (15% among films), against a bar of 10% and 69% for predicting no change", "least_change_taken_as_resolved": "17%"}}}, "atoms_in_the_cell": {"Nb": 10, "O": 67, "Ta": 8, "Ti": 11}, "density_g_per_cm3": 5.157, "youngs_modulus_gpa": 66.223, "mean_coordination": 5.586, "mean_bond_length_angstrom": 1.945, "formation_energy_ev_per_atom": -3.041, "static_dielectric_constant": 23.363, "refractive_index": 2.221, "tauc_gap_ev": 4.309, "bulk_modulus_gpa": 48.782, "shear_modulus_gpa": 25.995, "electronic_dielectric_constant": 4.683, "hse06_gap_between_levels_at_gamma_ev": 4.439, "failures": [], "structure_from_the_learned_potential": {"cubic_cell_side_angstrom": 10.829, "positions_angstrom": {"Nb": [[2.238, 7.775, 10.155], [7.245, 7.155, 8.585], [10.053, 8.879, 7.303], [5.257, 3.314, 5.063], [10.179, 1.448, 6.557], [2.64, 1.274, 1.697], [9.272, 6.454, 5.505], [3.142, 8.812, 7.023], [10.564, 9.576, 1.46], [3.108, 6.176, 5.049]], "O": [[3.667, 2.735, 1.413], [9.485, 1.873, 4.838], [4.78, 5.223, 4.826], [9.654, 10.544, 2.916], [7.033, 9.009, 8.837], [1.229, 4.164, 8.389], [7.459, 6.895, 10.501], [0.231, 0.931, 8.375], [9.607, 9.013, 9.041], [10.321, 5.96, 4.011], [9.783, 0.045, 10.822], [1.919, 7.679, 5.217], [4.69, 5.408, 1.701], [0.995, 9.068, 0.168], [1.196, 9.215, 2.869], [2.991, 1.67, 7.892], [3.085, 9.887, 5.249], [0.988, 2.481, 6.233], [3.725, 10.713, 1.197], [6.944, 7.489, 2.595], [3.288, 0.882, 3.592], [6.344, 1.963, 0.926], [2.201, 5.793, 3.327], [5.681, 0.031, 2.916], [4.243, 7.449, 3.441], [2.76, 9.417, 9.117], [2.528, 7.23, 8.124], [3.999, 4.211, 7.83], [10.673, 6.839, 7.014], [7.764, 0.792, 9.285], [8.107, 3.316, 10.267], [10.108, 7.696, 2.147], [2.138, 5.228, 6.281], [9.105, 2.546, 7.541], [6.907, 3.779, 5.69], [3.228, 5.865, 10.097], [9.39, 10.534, 6.682], [5.394, 1.304, 5.463], [0.656, 6.716, 9.63], [5.431, 3.925, 10.342], [0.24, 4.197, 1.819], [6.635, 9.963, 0.364], [8.778, 8.921, 0.713], [1.685, 6.748, 1.147], [5.514, 3.036, 3.299], [9.137, 2.358, 2.156], [3.727, 7.993, 0.586], [0.717, 0.358, 4.89], [1.106, 9.339, 6.936], [5.516, 6.595, 8.44], [2.24, 1.14, 10.378], [9.269, 4.758, 6.098], [6.453, 3.007, 8.022], [4.229, 7.475, 6.149], [3.331, 2.987, 5.458], [0.708, 0.744, 1.521], [5.046, 0.973, 9.842], [8.394, 7.735, 7.005], [7.463, 6.554, 4.931], [10.151, 8.484, 5.091], [4.349, 10.137, 7.48], [5.953, 9.116, 4.867], [9.449, 5.698, 1.079], [10.55, 2.894, 10.542], [7.359, 4.402, 1.654], [7.991, 5.388, 8.28], [1.221, 2.393, 3.315]], "Ta": [[8.274, 7.22, 1.321], [0.327, 1.204, 10.181], [4.818, 10.656, 4.548], [0.999, 9.258, 4.7], [6.636, 2.24, 9.672], [5.606, 3.794, 1.496], [0.414, 5.934, 2.333], [9.228, 3.732, 0.924]], "Ti": [[5.559, 0.275, 1.085], [2.018, 1.802, 4.738], [8.084, 9.983, 9.977], [5.992, 7.449, 4.225], [7.949, 3.931, 7.223], [2.432, 3.369, 7.304], [1.1, 5.979, 8.055], [3.553, 0.392, 8.966], [10.24, 1.37, 3.246], [3.486, 6.761, 1.887], [4.548, 5.17, 9.217]]}}, "structure_relaxed_by_dft": {"cubic_cell_side_angstrom": 10.858, "positions_angstrom": {"Nb": [[2.277, 7.743, 10.162], [7.307, 7.171, 8.604], [10.044, 8.916, 7.295], [5.269, 3.323, 5.118], [10.196, 1.468, 6.559], [2.646, 1.266, 1.7], [9.284, 6.48, 5.505], [3.075, 8.843, 7.055], [10.619, 9.602, 1.411], [3.118, 6.221, 5.106]], "O": [[3.663, 2.733, 1.438], [9.52, 1.892, 4.83], [4.728, 5.196, 4.884], [9.722, 10.54, 2.924], [7.021, 9.01, 8.884], [1.238, 4.166, 8.405], [7.493, 6.907, 10.529], [0.231, 0.981, 8.38], [9.579, 9.014, 9.034], [10.33, 6.027, 4.004], [9.814, 0.049, 10.809], [1.921, 7.744, 5.289], [4.661, 5.405, 1.735], [1.012, 9.038, 0.15], [1.23, 9.222, 2.856], [2.967, 1.69, 7.932], [3.057, 9.932, 5.25], [0.987, 2.485, 6.223], [3.762, 10.737, 1.216], [6.985, 7.566, 2.569], [3.314, 0.874, 3.598], [6.333, 1.974, 0.937], [2.179, 5.9, 3.368], [5.694, 0.021, 2.983], [4.282, 7.457, 3.495], [2.806, 9.412, 9.147], [2.47, 7.255, 8.142], [4.018, 4.197, 7.784], [10.675, 6.861, 7.018], [7.763, 0.785, 9.271], [8.135, 3.279, 10.33], [10.176, 7.719, 2.101], [2.118, 5.242, 6.288], [9.109, 2.566, 7.54], [6.9, 3.826, 5.755], [3.317, 5.895, 10.015], [9.403, 10.589, 6.694], [5.403, 1.321, 5.516], [0.657, 6.704, 9.66], [5.432, 3.911, 10.408], [0.208, 4.187, 1.904], [6.677, 10.022, 0.402], [8.838, 8.944, 0.679], [1.726, 6.678, 1.101], [5.532, 3.07, 3.338], [9.153, 2.323, 2.146], [3.732, 7.989, 0.608], [0.713, 0.354, 4.914], [1.078, 9.389, 6.976], [5.62, 6.511, 8.393], [2.247, 1.125, 10.417], [9.28, 4.772, 6.076], [6.483, 3.145, 8.125], [4.186, 7.501, 6.225], [3.321, 2.963, 5.466], [0.709, 0.717, 1.49], [5.054, 0.982, 9.83], [8.394, 7.771, 6.992], [7.463, 6.581, 4.933], [10.17, 8.526, 5.107], [4.298, 10.213, 7.435], [5.964, 9.15, 4.924], [9.509, 5.711, 1.06], [10.598, 2.927, 10.592], [7.382, 4.424, 1.671], [8.168, 5.439, 8.339], [1.24, 2.328, 3.286]], "Ta": [[8.331, 7.244, 1.305], [0.33, 1.233, 10.197], [4.81, 10.685, 4.627], [0.995, 9.29, 4.684], [6.646, 2.238, 9.719], [5.621, 3.802, 1.531], [0.419, 5.953, 2.333], [9.249, 3.737, 0.952]], "Ti": [[5.585, 0.273, 1.168], [2.035, 1.776, 4.74], [8.082, 10.018, 10.001], [6.056, 7.524, 4.186], [7.991, 3.989, 7.275], [2.423, 3.363, 7.3], [1.055, 5.979, 8.069], [3.566, 0.389, 8.977], [10.267, 1.353, 3.241], [3.486, 6.782, 1.935], [4.62, 5.116, 9.18]]}}, "run_times": ["melt and quench on the learned potential PET-MAD-S 1.6, 6 runs (96 to 103 atoms): 4,883 to 11,215 s each on 4 vCPUs (AMD EPYC, Intel Xeon).", "r²SCAN+rVV10 relaxation in VASP, 6 runs (96 to 103 atoms): 666 to 1,771 s each on 16 vCPUs (AMD EPYC, Intel Xeon).", "r²SCAN response to a field in VASP, 4 runs (96 to 103 atoms): 1,650 to 4,510 s each on 16 vCPUs (AMD EPYC, Intel Xeon).", "r²SCAN+rVV10 force constants in VASP, 4 runs (96 to 103 atoms): 596 to 1,116 s each on 16 vCPUs (AMD EPYC, Intel Xeon).", "r²SCAN+rVV10 elastic constants in VASP, 6 runs (96 to 103 atoms): 1,048 to 2,642 s each on 16 vCPUs (AMD EPYC, Intel Xeon).", "HSE06 levels in VASP, 4 runs (96 to 103 atoms): 203 to 371 s each on 16 vCPUs (AMD EPYC, Intel Xeon).", "r²SCAN optical spectrum in VASP, 4 runs (96 to 103 atoms): 576 to 1,287 s each on 16 vCPUs (AMD EPYC, Intel Xeon).", "r²SCAN response to a field in VASP (again, by damped steps, as the Born charges had missed their sum rule) (103 atoms): 5,906 s on 16 vCPUs (AMD EPYC)."]}